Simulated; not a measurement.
{"formula": "Hf3ZrMn2", "space_group": "P4/mmm", "property": "magnetocrystalline anisotropy and orbital moments", "method": {"name": "r²SCAN with spin–orbit coupling, in the projected form, by second variation, summed by tetrahedra", "program": "dft", "known_error": "On 20 ferromagnetic metals in our tests, given their measured structures and orders, it had the measured easy direction for 16 and the anisotropy constant within a factor of two for 10, but another order can reverse its sign. r²SCAN has no unique form for spins that can tilt. On 60 random magnets with small cells, in the DFT code but with smearing, older PAW data and coarser k-meshes, the spin–orbit part in its multicollinear form, which we trust less, differed from the projected form's by a median of 21%, and had the other sign for 6. In the projected form, second variation came within 10% of self-consistent runs for 56 of the 58 of those that had both."}, "notes": ["With so heavy an element, second variation can be a third off a self-consistent result.", "The anisotropy is for 0 K, and includes the dipolar energy. We haven't tested the orbital moments against measurements.", "An element's sites are numbered as they come in the structure.", "The remaining notes are on the crystal's structure and ground state.", "r²SCAN can give a metal moments that are too large, or that the real one lacks, and can choose the wrong order.", "r²SCAN's large moments on Mn made several metals' volumes over 5% too large in our tests."], "caution": "The crystal's structure or ground state is in some doubt; see the notes after the results.", "structure": {"cell": {"a": 3.108, "c": 12.236}, "sites": [["Hf", "1a", 0, 0, 0], ["Hf", "2g", 0, 0, 0.3108], ["Zr", "1d", 0.5, 0.5, 0.5], ["Mn", "2h", 0.5, 0.5, 0.1535]], "relaxed_in": "r²SCAN", "starting_structure": "a calculated one from the Alexandria database"}, "values": {"anisotropy_constant_MJ_per_m3": 3.04, "anisotropy_energy_meV_per_magnetic_atom": 1.1, "easy_axis": "c", "direction_is_clear_of_the_k_point_error": true, "orbital_moments_μB": {"spins along c": {"Hf2": -0.046, "Mn": -0.039}, "spins along a": {"Hf2": -0.029, "Mn": -0.025}}}, "ground_state": {"method": "r²SCAN", "program": "dft", "energy_above_hull_meV_per_atom": 114, "magnetic_order": "antiferromagnetic"}, "notes_on_the_results": {"notes": ["In the calculated order, spins are parallel out to 3.11 Å, and opposed in all of the Mn–Mn pairs at 3.76 Å and in none at 4.39 Å. The real crystal's pattern can be another.", "Spin–orbit coupling is added to the collinear state by second variation. In r²SCAN the spin moments within atomic spheres are Hf2 ±0.19, Mn ±3.55 μB.", "The easy axis is c. Spins at right angles to it, along a, cost 1.12 meV per magnetic atom more, so K = 3.04 MJ/m³, to within about 0.32 from the k-points and how they are summed.", "In meV per magnetic atom, the energy along a less that along c is made of +1.49 from spin–orbit coupling in second variation with smearing, −0.24 from removing the smearing and −0.13 from the dipolar fields between the atoms (without a sample's shape). Half the change in each element's spin–orbit energy is Hf +1.12, Zr +0.18, Mn +0.26. That splits what two elements cause together equally between them, and would add up to the first part if second order were exact.", "Orbital moments are means over a site's atoms, projected on orthogonalised (Löwdin) atomic orbitals, in second variation, and positive where parallel to the atom's spin.", "The dipolar part is summed over the spin density of the run without spin–orbit coupling. It leaves out each atom's field on itself, taking an atom to be all the points that lie nearest to it.", "In its projected form, r²SCAN sees the spin density only along the direction that is being tested, so a tilt of the spins away from that direction has no exchange field.", "The finest k-mesh has 11,664 points. The directions' energies are summed on it by tetrahedra, which have no smearing but converge more slowly with the k-mesh. The density, the spin and orbital moments and the elements' shares have a Gaussian smearing of 0.1 eV. The PAW data and the cutoff, of 528 eV, are the defaults of the DFT code.", "The remaining notes are on the crystal's structure and ground state.", "Against the structure on which the magnetic orders were first compared, the lowest one's relaxation strains the crystal by up to 5.8% and shifts atoms by up to 0.05 Å."]}, "run_times": {"this_property": ["r²SCAN single point (6 atoms, 432 k-points, spin-polarised): 44 s on 4 vCPUs (Intel Xeon).", "NumPy and SciPy, dipolar sum over the spin density: 5 s on 4 vCPUs (Intel Xeon).", "r²SCAN single point with force-theorem magnetic anisotropy, continued from the converged state, 2 runs (6 atoms, 432 k-points, spin-polarised): 6.4 min (3,456-point k-mesh for the non-self-consistent bands) and 12 min (11,664-point k-mesh for the non-self-consistent bands) on 4 vCPUs (Intel Xeon).", "Together these used 77 vCPU-minutes."]}}